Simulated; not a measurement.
{"formula": "HgSc2Se4", "space_group": "Fd-3m", "property": "relaxed structure and formation energy", "method": {"name": "r²SCAN+rVV10", "program": "dft"}, "notes": ["A learned potential took the relaxation's first steps, and DFT finished it. No distortion of lower symmetry was looked for, except any that an order of spins or orbitals brings, so the crystal may be unstable against one.", "The hull is built from a list of measured and predicted phases of these elements, in the same method. Most of those were relaxed by a learned potential and then loosely by DFT, which in a few left the potential's cell as it was.", "In our tests the cohesive energies of 22 transition metals missed by 0.4 eV per atom on average, and a compound carries its elements' errors in proportion.", "Our list of phases has no other structure of this formula, so none was compared."], "caution": "Some of these results are doubtful; see the notes after them.", "structure": {"origin_choice": 2, "cell": {"a": 11.249}, "sites": [["Hg", "8a", 0.125, 0.125, 0.125], ["Sc", "16d", 0.5, 0.5, 0.5], ["Se", "32e", 0.2603, 0.2603, 0.2603]], "relaxed_in": "r²SCAN+rVV10", "before_relaxation": {"source": "a calculated one from the Open Quantum Materials Database", "space_group": "Fd-3m", "origin_choice": 2, "cell": {"a": 11.331}, "sites": [["Hg", "8a", 0.125, 0.125, 0.125], ["Sc", "16d", 0.5, 0.5, 0.5], ["Se", "32e", 0.2611, 0.2611, 0.2611]]}}, "values": {"formation_energy_eV_per_atom": -1.473, "energy_above_hull_meV_per_atom": 11, "cohesive_energy_eV_per_atom": 4.33, "band_gap_eV": 0.07, "gap_is_direct": true, "least_direct_gap_eV": 0.07, "density_g_per_cm3": 5.66, "volume_Å3_per_atom": 25.42, "magnetic_order": "none", "formation_energy_with_spin_orbit_eV_per_atom": -1.475, "band_gap_with_spin_orbit_eV": 0.0, "states_at_fermi_level_with_spin_orbit_per_eV_per_atom": 0.011, "dimensions_of_bonding": 3, "is_polar": false, "nearest_neighbours_Å": {"Hg–Se": 2.64, "Sc–Se": 2.7}, "neighbours": {"Hg": "4 Se at 2.64 Å [HgSe₄ tetrahedron]", "Sc": "6 Se at 2.70 Å [ScSe₆ octahedron, angles 85 to 95°]", "Se": "1 Hg at 2.64 Å and 3 Sc at 2.70 Å"}, "shortest_distances_of_other_pairs_Å": {"Sc–Sc": 3.98}, "lowest_mixture_of_other_formulas": [{"formula": "Sc2Se3", "space_group": "Fddd", "share_of_atoms": 0.714, "formation_energy_eV_per_atom": -1.976, "structure_is_from": "the Materials Project"}, {"formula": "HgSe", "space_group": "P3_221", "share_of_atoms": 0.286, "formation_energy_eV_per_atom": -0.254, "structure_is_from": "the Materials Project"}], "energy_above_that_mixture_meV_per_atom": 11}, "notes_on_the_results": {"notes": ["The values with spin–orbit coupling rest on a further run, with no atom moved. All the others leave it out. The states at the Fermi level that it has with the coupling are averaged over about 0.1 eV, and the mesh of k-points doesn't resolve so few.", "With a gap as narrow as this crystal's, r²SCAN+rVV10 can put the wrong valley lowest, as it does in Ge.", "Through its 4 Se, Hg shares corners with 12 Sc. Through its 6 Se, Sc shares edges with 6 Sc, and corners with 6 Hg.", "The formation energy is relative to solid Hg, hcp Sc (ferromagnetic in r²SCAN+rVV10, unlike the real metal; the moments lower that metal by about 40 meV per Sc atom) and trigonal Se.", "The HgSe in the mixture lies 24 meV per atom below its usual form, which is in space group F-43m (COD 9000047).", "The relaxed crystal is itself among the listed phases, one built by analogy with a form of CdSc₂Se₄.", "No lower state came from starting with parallel spins.", "The band gap is direct, at Γ.", "With spin–orbit coupling it has no gap, as the valence and conduction bands touch.", "In r²SCAN+rVV10, a gap as narrow as this crystal's is often half the real one, or less."], "on_the_method": {"known_error": "On compounds with a large volume per atom in our tests, it missed measured formation enthalpies by 0.06 eV per atom and volumes by 1.7% on average. Its competing phases and elements may have used any of our builds. Put on one zero, their energies agreed within 0.13 meV per atom in nine of ten, but about one magnetic run in fifty ended in another state."}}, "run_times": {"relaxation_and_ground_state": ["The learned potential PET-MAD, first guess at the structure, which DFT may not use (14 atoms): 8 s on 4 vCPUs (AMD EPYC).", "r²SCAN+rVV10 single point, 6 runs (14 atoms): from 15 s (5×5×5 k-mesh, light settings) to 31 s (7×7×7 k-mesh) on 4 vCPUs (Intel Xeon), summing to 2.1 min.", "r²SCAN+rVV10 relaxation (14 atoms, 5×5×5 k-mesh, 5 steps): 13 s on 16 vCPUs (Intel Xeon).", "r²SCAN+rVV10 single point with band energies (14 atoms, 5×5×5 k-mesh, bands at 47 k-points): 11 s on 16 vCPUs (Intel Xeon).", "r²SCAN+rVV10 single point with band energies, 2 runs (14 atoms, 5×5×5 k-mesh, bands at 2 k-points): 16 s each on 4 vCPUs (Intel Xeon).", "r²SCAN+rVV10+SOC single point with band energies (14 atoms, 5×5×5 k-mesh, bands at 6 k-points): 22 s on 16 vCPUs (Intel Xeon).", "r²SCAN+rVV10+SOC single point with density of states (14 atoms, 4×4×4 k-mesh, 8×8×8 k-mesh for the density of states): 1.7 min on 16 vCPUs (Intel Xeon).", "Together these used 51 vCPU-minutes."]}}